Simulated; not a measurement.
{"formula": "CaZnCo2F8", "space_group": "Cmmm", "property": "magnetic ordering temperature, exchange couplings and magnons", "method": {"name": "r²SCAN+U (U = 2.3 eV on Co) fit to collinear orders' energies, with a classical Monte Carlo", "program": "The DFT code and UppASD 6.0.2", "known_error": "On oxides and fluorides with a U it was mostly too low, and came within a quarter of the measured ordering temperature for 7 of 9 in our first test but only 1 of 11 in a second, where it gave 0.1 to 2 times the measured one, and it was far too high for a ferromagnetic iodide."}, "notes": ["These values belong to the calculated collinear order, which may well not be the real one, and another order would have others.", "The couplings are from the energies of collinear orders, with the relaxed crystal held. 16 runs were made, in cells of up to 24 atoms. The k-meshes have 32 to 72 points.", "The model leaves out anisotropy, which can hold a collinear order against a small gain.", "The Curie–Weiss temperature is much rougher than an ordering temperature, and can have the wrong sign where couplings compete.", "A coupling's neighbours are the number of such pairs that an atom of its first site has, on average.", "With the same couplings, quantum spins S would have mean-field and Curie–Weiss temperatures (S + 1)/S times as large as these classical ones.", "With a U the couplings and magnons may still be too strong. Classical spins order too low, which can hide that in the temperature.", "The remaining notes are on the crystal's structure and ground state.", "In our tests on five chlorides and bromides, the gap in r²SCAN with a U was up to 1.5 eV too narrow. We have tested no fluoride, whose gap may be several eV too narrow.", "r²SCAN+U can choose the wrong magnetic order, or give one to a crystal that really has none."], "caution": "Some of these results are doubtful; see the notes after them.", "structure": {"cell": {"a": 6.764, "b": 6.857, "c": 6.523}, "sites": [["Ca", "2a", 0, 0, 0], ["Zn", "2d", 0, 0, 0.5], ["Co", "4l", 0, 0.5, 0.2588], ["F", "4i", 0, 0.3212, 0], ["F", "4j", 0, 0.3027, 0.5], ["F", "8o", 0.2025, 0, 0.2707]], "relaxed_in": "r²SCAN+U (U = 2.3 eV on Co)", "starting_structure": "a calculated one from the Alexandria database"}, "values": {"neel_temperature_K": null, "mean_field_temperature_K": null, "curie_weiss_temperature_K": -10, "model_keeps_the_order": false, "magnon_bandwidth_meV": null, "mean_spins_with_what_they_induce_μB": {"Co": 3.0}, "chief_couplings": [{"pair": "Co–Co", "distance_Å": 3.15, "neighbours": 1, "spins": "parallel", "J_meV": 0.46}, {"pair": "Co–Co", "distance_Å": 3.38, "neighbours": 1, "spins": "opposed", "J_meV": -2.18}, {"pair": "Co–Co", "distance_Å": 4.82, "neighbours": 4, "spins": "half opposed", "J_meV": -0.01}, {"pair": "Co–Co", "distance_Å": 5.75, "neighbours": 4, "spins": "half opposed", "J_meV": -0.13}, {"pair": "Co–Co", "distance_Å": 5.88, "neighbours": 4, "spins": "half opposed", "J_meV": -0.01}, {"pair": "Co–Co", "distance_Å": 6.52, "neighbours": 2, "spins": "opposed", "J_meV": -0.04}, {"pair": "Co–Co", "distance_Å": 6.76, "neighbours": 2, "spins": "opposed", "J_meV": -0.15}]}, "ground_state": {"method": "r²SCAN+U", "program": "dft", "energy_above_hull_meV_per_atom": 37, "magnetic_order": "antiferromagnetic"}, "notes_on_the_results": {"notes": ["They are fitted to E = −Σ J e·e over pairs of unit vectors, so a positive J favours parallel spins. There are 7 couplings, out to 6.8 Å, which take in those of longer bonds. The fit misses the energies by 0.00 meV per spin, where those energies span 3.2 meV per spin.", "All of one atom's couplings add up to: Co +3.04 meV. In such a sum each counts as positive where it favours this order. In the model, parallel spins lie 2.9 meV per spin above this order, with the structure held.", "Cooled in UppASD, the model ends in a spiral or canted state, 0.05 meV per spin below this order. That gain is 3.2% of the cooled state's energy. In that state the Co–Co pairs at 5.75 Å that are parallel in this order have a mean cosine of −0.38, and the Co–Co pairs at 5.75 Å that are opposed in this order have a mean cosine of −0.31.", "In a classical Monte Carlo (UppASD) the cooled state orders at 3.9 K, against 12 K in mean field. Since that state isn't the collinear order that was calculated, neither of its temperatures is given as a value."]}, "run_times": {"this_property": ["r²SCAN+U single point, 14 runs (spin-polarised): from 16 s (12 atoms, 72 k-points) to 34 s (24 atoms, 32 k-points) on 4 vCPUs (AMD EPYC), summing to 5.8 min.", "r²SCAN+U single point, 2 runs (24 atoms, 36 k-points, spin-polarised): 10 to 12 s each on 16 vCPUs (AMD EPYC).", "UppASD, classical Heisenberg Monte Carlo temperature scan with the model's ground state (4 spins and 36 couplings per cell, supercells of some thousands of spins): 28 s on 16 vCPUs (Intel Xeon).", "Together these used 37 vCPU-minutes."]}}